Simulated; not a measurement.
{"formula": "TlCu2O2(SeO4)2", "space_group": "C2/m", "property": "electric field gradients and quadrupole couplings", "method": {"name": "r²SCAN", "program": "dft", "known_error": "In our tests on 74 crystals, none a known magnet or with a U, 83 quadrupole couplings lay typically 10% from the measured ones, but small ones can be far off, and in four salts with nearly degenerate d orbitals Fe's Mössbauer splittings were mostly 1.6 to 3 times too large."}, "notes": ["The gradients are for atoms at rest. Vzz is the tensor's principal value of largest size. A coupling is the size of eQVzz/h, for the isotope's tabulated quadrupole moment Q (Stone, IAEA, INDC(NDS)-0833, 2021). A site's number counts its element's sites in the structure's order.", "Spin–orbit coupling is left out, which can move the gradients at and beside Tl. In our tests it moved some heavy elements' by next to nothing, and Bi's in Bi₂Se₃ by over half.", "We haven't compared a gradient at Tl with measurement, so the known error doesn't cover it.", "The gradients are those of the magnetic state, whose order, uneven filling of the orbitals or slight distortion can give a site a gradient or an asymmetry that the structure's symmetry forbids. Where it makes a site's atoms differ, the largest is given. An NQR line leaves out the hyperfine field of that order, which would split it.", "The remaining notes are on the crystal's structure and ground state.", "r²SCAN binds monovalent Cu in oxides too weakly against divalent Cu and the metal, by about 0.1 eV for each Cu atom in our test against measurement. So it makes Cu₂O unstable against CuO and Cu, though the real one is stable.", "Without a U, r²SCAN can turn an insulating oxide or halide with moments into a metal.", "r²SCAN can give a metal moments that are too large, or that the real one lacks, and can choose the wrong order."], "caution": "Some of these results are doubtful; see the notes after them.", "values": {"sites": {"Tl": {"Vzz_1e21_V_per_m2": -4.18, "asymmetry": 0.46}, "Cu": {"Vzz_1e21_V_per_m2": -17.0, "asymmetry": 0.22, "Vzz_axis": "at 83° to its shortest bond (to O)", "isotope": "63Cu", "quadrupole_coupling_size_MHz": 90.4, "highest_NQR_line_MHz": 45.6}, "Se": {"Vzz_1e21_V_per_m2": 7.97, "asymmetry": 0.97}, "O1": {"Vzz_1e21_V_per_m2": 5.53, "asymmetry": 0.35, "isotope": "17O", "quadrupole_coupling_size_MHz": 3.42, "highest_NQR_line_MHz": 1.0}, "O2": {"Vzz_1e21_V_per_m2": 18.0, "asymmetry": 0.08, "isotope": "17O", "quadrupole_coupling_size_MHz": 11.1, "highest_NQR_line_MHz": 3.34}, "O3": {"Vzz_1e21_V_per_m2": 18.0, "asymmetry": 0.13, "isotope": "17O", "quadrupole_coupling_size_MHz": 11.1, "highest_NQR_line_MHz": 3.32}, "O4": {"Vzz_1e21_V_per_m2": 16.0, "asymmetry": 0.86, "isotope": "17O", "quadrupole_coupling_size_MHz": 9.91, "highest_NQR_line_MHz": 2.68}}}, "structure": {"cell": {"a": 9.492, "b": 6.047, "c": 8.81, "beta": 117.59}, "sites": [["Tl", "2a", 0, 0, 0], ["Cu", "4f", 0.25, 0.25, 0.5], ["Se", "4i", 0.4427, 0, 0.2431], ["O", "4i", 0.1808, 0, 0.5487], ["O", "4i", 0.3353, 0, 0.3437], ["O", "4i", 0.3386, 0, 0.0376], ["O", "8j", 0.0592, 0.2717, 0.2964]], "relaxed_in": "r²SCAN", "starting_structure": "a calculated one from the Materials Project"}, "ground_state": {"method": "r²SCAN", "program": "dft", "energy_above_hull_meV_per_atom": 143, "magnetic_order": "ferromagnetic", "kind_of_order_is_decided_in_this_method": false}, "notes_on_the_results": {"notes": ["By Löwdin's projections, Cu's d orbitals hold 9.09 electrons, and dxy + dx²−y² − (dxz + dyz)/2 − dz² is −0.70, with z along the axis of Vzz. These counts move charge from anions to cations, so they compare only between sites with like neighbours, and to about 0.03 electron. A positive imbalance makes Vzz more positive, but uneven p orbitals, which aren't counted, often outweigh it.", "At Tl, Se, O1, O2, O3 and O4, a coarser mesh of k-points may change the gradient by up to a quarter, or by 0.04 × 10²¹ V/m² where it is small.", "Where the asymmetry is near 1, Vzz's sign and axis say little.", "The remaining notes are on the crystal's structure and ground state.", "The magnetic order is undecided, since the lowest states are too close to rank with confidence."]}, "run_times": {"this_property": ["r²SCAN single point with electric field gradients, 2 runs (15 atoms, spin-polarised): 51 s (432 k-points) and 79 s (840 k-points) on 16 vCPUs (AMD EPYC).", "r²SCAN single point (15 atoms, 480 k-points, spin-polarised): 76 s on 16 vCPUs (AMD EPYC).", "Together these used 55 vCPU-minutes."]}}